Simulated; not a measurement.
{"material": "amorphous P₀.₅Ti₀.₅O₁.₉₃N₀.₂₁ on GaN", "family": "amorphous insulators on GaN and silicon carbide", "design": {"channel": "GaN", "host": "Ti", "guest": "P", "share": 0.5, "nitrogen": 0.1}, "what": "one cell of amorphous P₀.₅Ti₀.₅O₁.₉₃N₀.₂₁", "formula": "Ti17N7O66P17", "method": "Quenched from the melt with the learned potential PET-MAD, which also gave the vibrations, and relaxed with its cell in r²SCAN (our DFT code). The gap with vibrations is from one snapshot, so its difference from the gap at rest is noisy. A gap is at Γ. It passes over one filled level for every 20 anions, and up to as many empty ones that are spread over fewer than ten atoms. The optical permittivity is from r²SCAN in VASP.", "check_against_measurements": {"summary": "Barriers for holes were compared with 18 photoemission values from three groups, mostly of simple oxides on GaN. A change of insulator within one group's values was 0.63 eV off, against 1.03 eV for predicting no change, but among the metal oxides alone it was hardly better than predicting no change. Barriers for electrons failed the same check (1.6 eV off, no better than no change), and oxynitrides, the interface's own dipole and the other properties are unchecked.", "properties": {"barrier for holes": {"bar": "missed, with an error in a change of 0.63 eV, where 0.5 was allowed and predicting no change gives 1.03", "least_change_taken_as_resolved": "0.65 eV"}}, "failed": {"barrier for electrons": "an error in a change of 1.63 eV, against a bar of 0.50 and 1.60 for predicting no change"}}, "known_limit": "Against 12 measured cases on GaN and SiC, ten of this method's conduction edges were within about 0.8 eV, as often high as low. MgO's was about 3 eV too low, and that of an oxide of Al and Ti 1.5 eV too high. So a change in the barrier for electrons between insulators was no better than predicting none.", "caveats": ["By our own rule, a cell is partly crystallised if its cations' strongest Bragg peak is over half a perfect crystal's. Glassy ones have 0.15 to 0.4 of it, and some lie between.", "The hybrid's gaps of these glasses can miss those of real films by about 2 eV either way. Silica's is 9.9 eV against a measured 8.9 (Afanas'ev and Stesmans, 2000), and MgO's barriers on GaN are 2.3 eV for holes and 0.1 for electrons, against a measured 1.2 and 2.8 (Supardan and colleagues, 2019)."], "quench_ps": 14.4, "partly_crystallised": false, "density_g_cm3": 2.473, "optical_permittivity_zz": 3.057, "gap_ev": {"r2scan": 3.079, "hse06": 4.223, "dielectric_dependent_pbe0": 5.784, "dielectric_dependent_pbe0_with_vibrations": 5.545}, "cations": {"P": {"anions_around": 4.0, "median_bond_angstrom": 1.542}, "Ti": {"anions_around": 5.176, "median_bond_angstrom": 1.919}}, "largest_force_left_ev_angstrom": 0.036, "structure_from_learned_potential": {"lattice_angstrom": [[11.884, 0.0, 0.0], [0.0, 11.884, 0.0], [0.0, 0.0, 11.884]], "sites_fractional": [["Ti", 0.4592, 0.0139, 0.7147], ["P", 0.3368, 0.6476, 0.7683], ["Ti", 0.6313, 0.3187, 0.2204], ["O", 0.524, 0.5611, 0.3318], ["P", 0.036, 0.9086, 0.763], ["O", 0.5574, 0.1017, 0.6326], ["P", 0.566, 0.4702, 0.4239], ["O", 0.1071, 0.5522, 0.9002], ["O", 0.3505, 0.1507, 0.4513], ["O", 0.8179, 0.0687, 0.9635], ["O", 0.1366, 0.1349, 0.9315], ["Ti", 0.0542, 0.6323, 0.0249], ["O", 0.3179, 0.2752, 0.613], ["O", 0.3439, 0.5725, 0.1288], ["O", 0.7883, 0.2946, 0.2237], ["O", 0.237, 0.9721, 0.0283], ["O", 0.67, 0.7385, 0.6183], ["N", 0.943, 0.7534, 0.5445], ["P", 0.5304, 0.6967, 0.336], ["Ti", 0.7717, 0.9969, 0.8302], ["P", 0.6643, 0.1756, 0.6485], ["P", 0.6497, 0.8658, 0.6022], ["O", 0.595, 0.9377, 0.2188], ["O", 0.8646, 0.8205, 0.3519], ["O", 0.9157, 0.6857, 0.965], ["O", 0.2746, 0.8888, 0.5175], ["O", 0.2084, 0.3948, 0.1927], ["P", 0.2854, 0.1601, 0.5683], ["Ti", 0.8833, 0.0246, 0.0879], ["O", 0.0753, 0.5458, 0.6898], ["O", 0.763, 0.0315, 0.3237], ["O", 0.346, 0.6847, 0.647], ["O", 0.9376, 0.9914, 0.7795], ["N", 0.0489, 0.532, 0.134], ["O", 0.4424, 0.7269, 0.2363], ["O", 0.4633, 0.3579, 0.1991], ["Ti", 0.4648, 0.3506, 0.6382], ["O", 0.4184, 0.9867, 0.3359], ["Ti", 0.9534, 0.6539, 0.653], ["Ti", 0.7291, 0.8843, 0.2777], ["O", 0.4901, 0.1072, 0.8445], ["O", 0.5883, 0.1729, 0.2164], ["O", 0.6643, 0.4956, 0.7322], ["N", 0.0048, 0.3394, 0.2483], ["Ti", 0.3993, 0.8025, 0.554], ["Ti", 0.4989, 0.0503, 0.2015], ["O", 0.8572, 0.5459, 0.5948], ["O", 0.3322, 0.0708, 0.6522], ["O", 0.0713, 0.3386, 0.0422], ["O", 0.4634, 0.4939, 0.6642], ["Ti", 0.1661, 0.2882, 0.9378], ["O", 0.0712, 0.8541, 0.4086], ["O", 0.2949, 0.3178, 0.9981], ["O", 0.2638, 0.7326, 0.8298], ["O", 0.0922, 0.9226, 0.6479], ["O", 0.6274, 0.9666, 0.9129], ["O", 0.8088, 0.8452, 0.886], ["N", 0.1354, 0.9276, 0.8586], ["O", 0.4879, 0.3399, 0.7922], ["O", 0.6402, 0.388, 0.3574], ["P", 0.8824, 0.7462, 0.8545], ["O", 0.81, 0.9048, 0.1488], ["O", 0.3477, 0.1425, 0.2347], ["P", 0.141, 0.501, 0.7878], ["Ti", 0.353, 0.4058, 0.1192], ["Ti", 0.7196, 0.5882, 0.6322], ["N", 0.5133, 0.8852, 0.632], ["O", 0.7217, 0.145, 0.7598], ["O", 0.4445, 0.6247, 0.8315], ["O", 0.6206, 0.2943, 0.6262], ["O", 0.6518, 0.4426, 0.1183], ["O", 0.2053, 0.0306, 0.3569], ["P", 0.0804, 0.4044, 0.162], ["Ti", 0.2602, 0.8278, 0.9568], ["P", 0.1304, 0.0102, 0.9649], ["O", 0.4226, 0.9214, 0.8654], ["O", 0.9288, 0.9697, 0.4899], ["O", 0.6465, 0.5386, 0.9298], ["O", 0.0278, 0.9877, 0.0398], ["O", 0.6465, 0.7348, 0.3024], ["N", 0.9925, 0.7787, 0.7784], ["O", 0.1642, 0.1273, 0.5507], ["O", 0.141, 0.3729, 0.802], ["O", 0.4715, 0.0312, 0.0457], ["O", 0.7476, 0.1505, 0.5529], ["P", 0.5056, 0.0056, 0.9249], ["P", 0.946, 0.8422, 0.4475], ["P", 0.5835, 0.5098, 0.0345], ["Ti", 0.1477, 0.9598, 0.4983], ["O", 0.6848, 0.9094, 0.4886], ["O", 0.9044, 0.2017, 0.3756], ["O", 0.2693, 0.531, 0.7688], ["O", 0.8292, 0.6602, 0.7718], ["N", 0.4741, 0.7405, 0.4436], ["O", 0.1604, 0.7495, 0.0328], ["P", 0.9078, 0.2512, 0.2537], ["P", 0.3236, 0.0749, 0.34], ["O", 0.4698, 0.4047, 0.4727], ["O", 0.6389, 0.5371, 0.5031], ["P", 0.4239, 0.6705, 0.1192], ["O", 0.9237, 0.1476, 0.174], ["Ti", 0.533, 0.4832, 0.8109], ["Ti", 0.8293, 0.081, 0.4424], ["O", 0.7153, 0.9285, 0.696], ["O", 0.5466, 0.6269, 0.0921], ["O", 0.3879, 0.7624, 0.0401], ["O", 0.4742, 0.4515, 0.9971]]}, "structure_after_r2scan": {"lattice_angstrom": [[11.695, -0.27, -0.067], [-0.27, 11.966, 0.648], [-0.067, 0.648, 12.011]], "sites_fractional": [["Ti", 0.4792, 0.9975, 0.7125], ["P", 0.3406, 0.6668, 0.7667], ["Ti", 0.6279, 0.3224, 0.2325], ["O", 0.5343, 0.5608, 0.3352], ["P", 0.0337, 0.9082, 0.7668], ["O", 0.5631, 0.1032, 0.616], ["P", 0.5894, 0.4763, 0.4318], ["O", 0.0525, 0.5445, 0.88], ["O", 0.3572, 0.1397, 0.4443], ["O", 0.8452, 0.0777, 0.9443], ["O", 0.1535, 0.1364, 0.9247], ["Ti", 0.0478, 0.6262, 0.0068], ["O", 0.3392, 0.2494, 0.6082], ["O", 0.3482, 0.5625, 0.1203], ["O", 0.7835, 0.2889, 0.2394], ["O", 0.2497, 0.9621, 0.02], ["O", 0.6624, 0.7456, 0.6283], ["N", 0.9003, 0.7452, 0.5633], ["P", 0.5267, 0.6945, 0.3294], ["Ti", 0.7751, 0.9992, 0.8366], ["P", 0.6725, 0.178, 0.6332], ["P", 0.6363, 0.8684, 0.6256], ["O", 0.5835, 0.9455, 0.2038], ["O", 0.8473, 0.8273, 0.3611], ["O", 0.8977, 0.6798, 0.9845], ["O", 0.2638, 0.8825, 0.5113], ["O", 0.2119, 0.3796, 0.189], ["P", 0.2989, 0.1397, 0.5645], ["Ti", 0.8982, 0.0364, 0.0794], ["O", 0.0938, 0.5722, 0.6774], ["O", 0.7391, 0.0227, 0.3311], ["O", 0.3367, 0.6751, 0.6399], ["O", 0.9326, 0.9862, 0.7665], ["N", 0.06, 0.5199, 0.117], ["O", 0.4456, 0.7144, 0.2207], ["O", 0.4667, 0.3614, 0.2106], ["Ti", 0.4686, 0.3445, 0.6576], ["O", 0.4079, 0.9854, 0.3292], ["Ti", 0.9519, 0.6582, 0.6814], ["Ti", 0.721, 0.8935, 0.2628], ["O", 0.5135, 0.1127, 0.8203], ["O", 0.5816, 0.1778, 0.2162], ["O", 0.6261, 0.5186, 0.7053], ["N", 0.0036, 0.3278, 0.2439], ["Ti", 0.3902, 0.7952, 0.5341], ["Ti", 0.4895, 0.0594, 0.1908], ["O", 0.8593, 0.5358, 0.6555], ["O", 0.3444, 0.044, 0.6484], ["O", 0.0738, 0.328, 0.0403], ["O", 0.4063, 0.4619, 0.6993], ["Ti", 0.1689, 0.2899, 0.9358], ["O", 0.0567, 0.8343, 0.4292], ["O", 0.2978, 0.3213, 0.9973], ["O", 0.2944, 0.7752, 0.8012], ["O", 0.0897, 0.9108, 0.6525], ["O", 0.6406, 0.9894, 0.9402], ["O", 0.8011, 0.8439, 0.8922], ["N", 0.1346, 0.9368, 0.8571], ["O", 0.5225, 0.3353, 0.8077], ["O", 0.6383, 0.3854, 0.3686], ["P", 0.8695, 0.7442, 0.8694], ["O", 0.8121, 0.9199, 0.1415], ["O", 0.3413, 0.1499, 0.2274], ["P", 0.1328, 0.516, 0.7888], ["Ti", 0.3555, 0.3999, 0.1203], ["Ti", 0.7272, 0.6015, 0.6239], ["N", 0.4982, 0.8801, 0.6102], ["O", 0.7397, 0.1284, 0.7377], ["O", 0.4522, 0.6355, 0.8211], ["O", 0.6344, 0.2959, 0.6357], ["O", 0.6605, 0.4438, 0.1178], ["O", 0.1951, 0.0336, 0.3555], ["P", 0.0835, 0.3909, 0.153], ["Ti", 0.2725, 0.8328, 0.9403], ["P", 0.1415, 0.009, 0.9612], ["O", 0.4373, 0.9324, 0.8745], ["O", 0.9316, 0.9631, 0.4902], ["O", 0.6504, 0.5421, 0.9208], ["O", 0.0426, 0.9888, 0.0455], ["O", 0.6444, 0.744, 0.2975], ["N", 0.9889, 0.7778, 0.8007], ["O", 0.1732, 0.1122, 0.5497], ["O", 0.1459, 0.389, 0.8006], ["O", 0.4701, 0.0633, 0.0311], ["O", 0.7498, 0.1716, 0.5315], ["P", 0.5178, 0.0259, 0.9237], ["P", 0.9279, 0.8358, 0.4595], ["P", 0.5911, 0.5114, 0.0294], ["Ti", 0.1366, 0.9525, 0.4986], ["O", 0.7094, 0.9399, 0.5391], ["O", 0.9059, 0.1696, 0.3711], ["O", 0.2543, 0.5675, 0.8182], ["O", 0.8154, 0.6651, 0.7894], ["N", 0.465, 0.7328, 0.4293], ["O", 0.171, 0.7318, 0.0006], ["P", 0.9026, 0.2382, 0.2558], ["P", 0.3185, 0.0752, 0.3357], ["O", 0.4949, 0.428, 0.5079], ["O", 0.6828, 0.5461, 0.4847], ["P", 0.4315, 0.6627, 0.1075], ["O", 0.9086, 0.1533, 0.165], ["Ti", 0.5225, 0.4817, 0.816], ["Ti", 0.808, 0.0586, 0.454], ["O", 0.6495, 0.9203, 0.739], ["O", 0.5553, 0.6232, 0.0826], ["O", 0.3981, 0.7575, 0.024], ["O", 0.4775, 0.451, 0.9983]]}, "run_times": ["r²SCAN and HSE06 on the channel's crystal in our DFT code (4 atoms): 11 s on 16 vCPUs (Intel Xeon).", "melt, quench and vibrations of the glass with PET-MAD, 6 runs (107 atoms): 1,979 to 2,459 s each on 4 vCPUs (AMD EPYC).", "r²SCAN relaxation of the glass in our DFT code, 6 runs (107 atoms): 301 to 857 s each on 16 vCPUs (Intel Xeon).", "levels of the glass in our DFT code, once with HSE06 and twice with dielectric-dependent PBE0, 6 runs (107 atoms): 351 to 871 s each on 16 vCPUs (Intel Xeon).", "melt and quench of the insulator on the channel with PET-MAD, 10 runs (290 atoms): 789 to 1,749 s each on 16 vCPUs (AMD EPYC, Intel Xeon).", "r²SCAN relaxation of the stack in our DFT code, 10 runs (380 atoms): 482 to 1,601 s each on 16 vCPUs (Intel Xeon)."]}